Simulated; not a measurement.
{"title": "A matched pair for the selective deposition of Ru: RuCp₂, with Hacac as the inhibitor, on Ru(0001) and on SiOCH", "precursor": "RuCp₂ [bis(cyclopentadienyl)ruthenium]", "inhibitor": "Hacac [acetylacetone (enol)]", "co-reactant": "H₂ [hydrogen]", "series": ["Selective deposition: each precursor, after Hacac [acetylacetone (enol)], on two surfaces. The first is bare Ru(0001), and the second is methylated amorphous SiO₂ (a model of SiOCH), with 2.8 Si–CH₃ and 1.4 OH per nm²", "Selective deposition: RuCp₂ [bis(cyclopentadienyl)ruthenium], after each inhibitor, on two surfaces. The first is bare Ru(0001), and the second is methylated amorphous SiO₂ (a model of SiOCH), with 2.8 Si–CH₃ and 1.4 OH per nm²"], "method": "Plane-wave PAW DFT, on periodic slabs. Learned potentials quenched any glass and proposed the poses and paths, and r²SCAN+rVV10 refined the lowest, so it gives the structures, bond lengths and charges. The other functionals' energies are single points on those structures, with hybrids only where the slab has a gap. A lower pose or path may exist, and only a few sorts of first reaction were searched. On a layer those were up to three sorts at what is left of the surface, and one attack on the inhibitor.", "known_errors": "Such calculations failed our test of whether they predict a measured selectivity. A kinetic rule, which we fixed beforehand, turned their energies into a call of growth on one surface, on the other, or with no selectivity. It was right for 22 of 50 published cases (44%), where always saying “no selectivity” is right for 25. Of the 25 selective cases it got 6 and had 3 backwards, and it called 9 of the other 25 selective. Where all the functionals agreed it was right for 19 of 38. On 24 further cases it got 11, as does that same guess. This tests the slabs, the energies and that rule together, and says nothing of any one energy's accuracy. The simpler comparisons of rates that are given here weren't tested themselves, and neither they nor the methods' agreement should be read as a forecast of whether or where a film grows. Each surface is one small, ideal patch, which is taken to stay as it is. A rate is that of the most reactive site that was found, however scarce, so a face with few such sites can seem as reactive as one with many. Steps, grain boundaries, dirt, later reactions, the precursor's decomposition in the gas and the growth of nuclei are left out, so a ratio of first steps' rates isn't a film's selectivity. This method's transition states missed our check against measurements: r²SCAN+rVV10 put 18 of 19, mostly of small molecules on silicon and metals, lower against the gas than experiments do, and was off by 0.38 eV on average (76% of their mean size, or 3.7 decades in a rate at 250 °C), and rev-vdW-DF2 by 0.30 eV (59%). A second check judged r²SCAN+rVV10's mean errors by pass marks that we fixed beforehand. Its measurements are mostly of small molecules, and its desorptions mostly of weakly bound ones, near 200 K. The 55 free-energy barriers to desorption from metals were 22% off, mostly too high, which passes, but is no better than guessing one value for all (rev-vdW-DF2 was 30% off, mostly too low, and misses). Without Au and Ag r²SCAN+rVV10's error is 32%, which would miss. The 31 on bare oxides and graphite were 18% off, which passes (rev-vdW-DF2 was 29% off, and misses). The 20 prefactors of desorption were 1.5 decades off, mostly too high, which only just passes, but is no better than guessing one value for all. The 16 free-energy barriers to a first reaction on metals were 26% off, mostly too low, which misses (rev-vdW-DF2 was 26% off, mostly too low, and misses). The 14 free-energy barriers to a layer's decomposition on metals were 51% off, mostly too high, which misses, and is no better than guessing one value for all (rev-vdW-DF2 was 50% off, and misses). The worst was four times too high, in a perfect layer that left its fragments no free site, and 3 more layers gave no value. The 10 chances that a precursor reacts at a collision were 4.2 decades off, too high in 8, which misses, and is no better than guessing one value for all (rev-vdW-DF2 was 4.0 decades off, too high in 8, and misses). About half of those references are our estimates from the dose that saturates a face, whereas the calculation is for its best site. The 12 chances that H₂ or CH₄ reacts at a collision with a metal were 1.6 decades off, too high in 12, which passes (rev-vdW-DF2 was 1.0 decades off, too high in 10, and passes). The 43 full layers' densities were 27% off, which misses. On metals the outcome was right for 42 of 43 molecules that react on heating, and 18 of 27 that leave whole, which misses. Another 5 of its slowest cases hadn't ended. No rate was checked for a precursor of Mo, Ru or Hf, on a native oxide, or for any precursor on a layer. The SiOCH slab may not be in its lowest form. ", "definitions": "Energies are electronic ones, in eV, with no zero-point term. A binding energy, a top and a reaction energy count from the surface and the molecule apart, and are negative where they lie lower. A reaction's top is its highest saddle, or what stands in for one, and its products may lie higher still. Its barrier is that top above the whole molecule's bound state, as it's given. No barrier was searched between that state and the gas or a path's start, so the desorption barrier is taken as the binding's size. A reaction's values are those of the site where its path was followed, and its product may lie lower at another. A table of the fastest reaction's rates takes each method's own fastest at each temperature. But on a layer each reaction's way in from the gas was followed too, and gives the top where it's the harder step. A layer's loss counts from the intact layer, with any co-reactant apart. It's that of one of the better-held molecules, so a weaker one may go sooner, and the last ones later. A method that has no value for it is given r²SCAN+rVV10's in the fates. Those and the uptakes are a freshly dosed layer's, before any co-reactant. A star marks what is bound to the surface, and ·H a molecule or ligand that has taken up a hydrogen.", "rates": {"about": "Rates are by transition-state theory, from each named method's energies on r²SCAN+rVV10's structures, with a value for each temperature. The spread is the range of the methods' logarithms. rev-vdW-DF2 and optB88-vdW are close kin, so their agreement shows little. Gases are ideal, with their translation, rigid rotation, symmetry number and spin. Calculated vibrations are r²SCAN+rVV10's harmonic ones, of the whole molecule and of the surface's light atoms that it engages. A small imaginary one counts as real, and any under 50 cm⁻¹ is raised to that. Estimated vibrations come from a rule of ours, which turns a gas's rigid motions into soft vibrations and is fitted to calculated ones, so their prefactors are only typical ones. On 919 calculated states, most of them outside that fit, it misses the free energy's thermal part by 12% on average (about 13-fold in a rate at 280 °C), and by far more with bulky ligands, so it's shifted to match a like calculated state where there is one. For a bulky precursor that is bonded or reacting on an insulator's layer, that shift instead comes from fits of ours to how tightly its structure is held, made on about 4,000 calculated states. With each face left out in turn, they miss those states' thermal part by 5% on average (about threefold in a rate at 250 °C). They're less sure in the most crowded states, and at a top that is no saddle. On a conductor's layer the same fits are used, and are less sure, since they were made on insulators. They're corrected there by half of their mean miss on the clean face, for that precursor or else for others. Every site is taken to cover 0.2 nm², to match the calculated one, to ignore its neighbours and to trap each molecule that strikes it while it's empty. Desorption follows from that by detailed balance. “At once” marks a constant over kT/h, about 10¹³ s⁻¹, where this theory fails and no spread is given. A reaction's rate is how fast an unreacted site is converted for good, if that were its only reaction. A product can fall back until its by-product leaves, or until a further step uses it up, which is assumed to take a second. Only the time that a site spends unreacted is counted, so a rate can exceed that step's. A layer's group that leaves as a molecule counts as lost only once it's in the gas. An H atom that splits off an arriving molecule on a metal is assumed not to return. The rate includes the wait for a molecule, so it can't exceed the collisions, and methods that all reach that limit may still differ on the barrier. Tunnelling, other conformers and a weakly bound molecule's free gliding are left out, so the spread isn't the whole error. These are single steps on an ideal face, and not rates of growth.", "celsius": [150, 250, 350], "pressures_Pa": {"precursor": 10, "inhibitor": 100, "co-reactant": 100}}, "surfaces": {"Ru(0001)": {"is": "bare Ru(0001)", "work_function_eV": {"r²SCAN+rVV10": 5.15}}, "SiOCH": {"is": "methylated amorphous SiO₂ (a model of SiOCH), with 2.8 Si–CH₃ and 1.4 OH per nm²", "note": "This is one patch of 1.5 nm² of one glass, whose sites differ from each other and from other patches'. It has strained small rings, and hollows about 5 Å deep. Its methyls are all on top, where a real low-k film also has them inside, and often pores.", "slab's_band_edges_from_the_vacuum_eV": {"r²SCAN+rVV10": {"highest_filled": -7.73, "lowest_empty": -1.43}, "HSE06-D3(BJ)": {"highest_filled": -8.57, "lowest_empty": -1.24}}}}, "precursor_on_the_clean_surfaces": {"Ru(0001)": {"cell": "1.01 nm², 64 atoms before the gas, 3×3 k-points and 510 eV", "doubts": ["Some of these results are doubtful; see the notes after them."], "whole_molecule": {"shortest_distances_Å": {"its Ru to the face's Ru": 2.47, "its C to the face's Ru": 2.13}, "its_most_stretched_bond": "Ru–C, by 111%", "bader_charge_of_the_bound_molecule_e": -0.47, "binding_energy_eV": {"r²SCAN+rVV10": -2.71, "rev-vdW-DF2": -2.33, "optB88-vdW": -2.21, "spread": "0.50 eV (18%)"}, "vibrations": "calculated"}, "fastest_reaction_by_r²SCAN+rVV10_at_250_C": {"equation": "RuCp₂ → C₁₀H₉Ru* + H*, by C–H scission", "doubts": ["Some of these results are doubtful; see the notes after them."], "sort": "scission of one of its C–H bonds", "lengths_at_its_top_Å": {"C–H, parting": 1.55}, "bader_charge_of_the_gas's_atoms_at_its_end_e": -0.76, "vibrations": "calculated", "log10_prefactor_per_second_at_250_C": 12.5, "notes_on_the_results": {"doubts": ["By r²SCAN+rVV10 at 250 °C its H could return within a second, so its rate holds only if that H is carried off."]}}, "log10_rate_of_the_fastest_reaction_per_site_per_second": {"r²SCAN+rVV10": [4.2, 4.2, 4.1], "rev-vdW-DF2": [4.2, 4.2, 4.1], "optB88-vdW": [4.2, 4.2, 4.1], "spread": [0.0, 0.0, 0.0]}, "notes_on_the_results": {"doubts": ["The bound molecule comes within 2.9 Å of its periodic image, so its energy includes that contact.", "The bound molecule has a bond far longer than in the gas (Ru–C, by 111%), so it's only loosely called whole. Its binding, and the barriers that count from it, are those of a molecule that has already opened or partly come apart."]}}}, "inhibitor_on_the_clean_surfaces": {"Ru(0001)": {"cell": "1.01 nm², 64 atoms before the gas, 3×3 k-points and 540 eV", "whole_molecule": {"shortest_distances_Å": {"its C to the face's Ru": 2.18, "its O to the face's Ru": 2.11, "its H to the face's Ru": 1.83}, "its_most_stretched_bond": "C–H, by 9%", "bader_charge_of_the_bound_molecule_e": -0.6, "binding_energy_eV": {"r²SCAN+rVV10": -2.17, "rev-vdW-DF2": -1.67, "optB88-vdW": -1.52, "spread": "0.65 eV (30%)"}, "vibrations": "calculated", "desorption": {"log10_prefactor_per_second_at_250_C": 20.0, "log10_rate_constant_per_second": {"r²SCAN+rVV10": [-6.1, -1.1, 2.3], "rev-vdW-DF2": [-0.2, 3.7, 6.3], "optB88-vdW": [1.5, 5.1, 7.5], "spread": [7.6, 6.2, 5.2]}}}, "fastest_reaction_by_r²SCAN+rVV10_at_250_C": {"equation": "Hacac → C₅H₇O₂* + H*, by C–H scission", "doubts": ["Some of these results are doubtful; see the notes after them."], "sort": "scission of one of its C–H bonds", "lengths_at_its_top_Å": {"C–H, parting": 1.39}, "bader_charge_of_the_gas's_atoms_at_its_end_e": -1.01, "barrier_eV": {"r²SCAN+rVV10": 0.03, "rev-vdW-DF2": 0.03, "optB88-vdW": 0.06, "spread": "0.03 eV"}, "reaction_energy_eV": {"r²SCAN+rVV10": -3.0, "rev-vdW-DF2": -2.44, "optB88-vdW": -2.28, "spread": "0.72 eV (24%)"}, "vibrations": "calculated", "notes_on_the_results": {"doubts": ["Its reaction energy is that of a lower form of the product, to which no way was calculated."]}}, "log10_rate_of_the_fastest_reaction_per_site_per_second": {"r²SCAN+rVV10": [5.4, 5.4, 5.3], "rev-vdW-DF2": [5.4, 5.4, 5.3], "optB88-vdW": [5.4, 5.4, 5.3], "spread": [0.0, 0.0, 0.0]}, "other_reactions": [{"equation": "Hacac → acac* + H*, by O–H scission", "doubts": ["Some of these results are doubtful; see the notes after them."], "r²SCAN+rVV10": {"reaction_energy_eV": -2.68}, "notes_on_the_results": {"doubts": ["Its reaction energy is that of a lower form of the product, to which no way was calculated."]}}]}, "SiOCH": {"whole_molecule": {"shortest_distances_Å": {"its O to the face's H": 1.67}, "bader_charge_of_the_bound_molecule_e": 0.04, "binding_energy_eV": {"r²SCAN+rVV10": -0.84, "rev-vdW-DF2": -0.79, "optB88-vdW": -1.01, "HSE06-D3(BJ)": -0.89, "ωB97M-V": -0.87, "spread": "0.22 eV (26%)"}, "vibrations": "calculated", "desorption": {"log10_prefactor_per_second_at_250_C": 17.5, "log10_rate_constant_per_second": {"r²SCAN+rVV10": [8.8, 10.5, 11.6], "rev-vdW-DF2": [9.4, 11.0, 12.0], "optB88-vdW": [6.8, 8.9, 10.3], "HSE06-D3(BJ)": [8.2, 10.0, 11.2], "ωB97M-V": [8.5, 10.2, 11.4], "spread": [2.6, 2.1, 1.7]}}}, "fastest_reaction_by_r²SCAN+rVV10_at_250_C": {"equation": "OH* + Hacac → acac* + H₂O", "doubts": ["Its top is the highest structure on the lowest way through all that DFT's search calculated, and may be no true saddle.", "Some of these results are doubtful; see the notes after them."], "sort": "condensation of its O–H with the face's O–H group", "lengths_at_its_top_Å": {"O–H, parting": 2.33, "Si–O, parting": 2.37, "H–O, forming": 0.98, "Si–O, forming": 1.65}, "barrier_eV": {"r²SCAN+rVV10": 1.14, "rev-vdW-DF2": 1.24, "optB88-vdW": 1.19, "HSE06-D3(BJ)": 1.22, "ωB97M-V": 1.07, "spread": "0.17 eV (15%)"}, "reaction_energy_with_the_by_product_in_the_gas_eV": {"r²SCAN+rVV10": 0.31, "rev-vdW-DF2": 0.36, "optB88-vdW": 0.1, "HSE06-D3(BJ)": 0.22, "ωB97M-V": 0.09, "spread": "0.27 eV (87%)"}, "the_same_with_the_product_settled_to_a_lower_form_which_the_rates_do_not_use_eV": {"r²SCAN+rVV10": 0.0, "rev-vdW-DF2": 0.05, "optB88-vdW": -0.13, "HSE06-D3(BJ)": -0.03, "ωB97M-V": -0.12, "spread": "0.18 eV"}, "desorption_barrier_of_the_by_product_eV": {"r²SCAN+rVV10": 0.28, "rev-vdW-DF2": 0.21, "optB88-vdW": 0.26, "HSE06-D3(BJ)": 0.23, "ωB97M-V": 0.26, "spread": "0.07 eV (25%)"}, "vibrations": "calculated", "log10_prefactor_per_second_at_250_C": 11.7, "notes_on_the_results": {"doubts": ["An approximate top stands in for its transition state, so its rate is rough."]}}, "log10_rate_of_the_fastest_reaction_per_site_per_second": {"r²SCAN+rVV10": [-5.6, -4.7, -4.0], "rev-vdW-DF2": [-7.5, -6.2, -5.3], "optB88-vdW": [-4.3, -3.6, -3.1], "HSE06-D3(BJ)": [-6.1, -5.0, -4.3], "ωB97M-V": [-4.4, -3.7, -3.2], "spread": [3.2, 2.6, 2.2]}, "other_reactions": [{"equation": "Hacac → acac* + H*, by O–H scission, opening one of the face's Si–O bonds", "r²SCAN+rVV10": {"reaction_energy_eV": -1.02}, "notes_on_the_results": {"doubts": ["A path with a saddle 0.10 eV lower was passed over, for its poorer product or its other stages."]}}]}}, "inhibitor_layers": {"Ru(0001)": {"form": "a layer of C₅H₇O₂ from Hacac, held by C–Ru and O–Ru bonds (Hacac → C₅H₇O₂* + ½ H₂)", "molecules_in_the_cell": 4, "molecules_per_nm2": 2.5, "height_Å": 4.5, "bonds_to_the_face": {"C–Ru": {"for_each_molecule": 3.0, "mean_Å": 2.25}, "O–Ru": {"for_each_molecule": 1.8, "mean_Å": 2.17}}, "share_of_the_face_hidden_from_above": 0.89, "widest_opening_from_above_Å": 1.5, "widest_opening_with_one_missing_Å": 3.9, "energy_of_adding_the_first_eV": {"r²SCAN+rVV10": -2.35, "rev-vdW-DF2": -1.91, "optB88-vdW": -1.8, "spread": "0.55 eV (23%)"}}, "SiOCH": {"form": "a layer of C₅H₇O₂ from Hacac, held by O–Si bonds, in place of some of the face's OH (Hacac + OH* → C₅H₇O₂* + H₂O)", "doubts": ["Some of these results are doubtful; see the notes after them."], "molecules_in_the_cell": 1, "molecules_per_nm2": 0.7, "height_Å": 2.1, "bonds_to_the_face": {"O–Si": {"for_each_molecule": 2.0, "mean_Å": 1.8}}, "share_of_the_face_hidden_from_above": 0.25, "widest_opening_from_above_Å": 8.6, "face's_protons_left_in_the_cell": {"O–H": 1}, "energy_of_adding_the_first_eV": {"r²SCAN+rVV10": 0.0, "rev-vdW-DF2": 0.04, "optB88-vdW": -0.14, "HSE06-D3(BJ)": -0.03, "ωB97M-V": -0.12, "spread": "0.18 eV"}, "notes_on_the_results": {"doubts": ["By r²SCAN+rVV10 this form wouldn't be taken up in 100 s at 100 Pa and then stay for a second, between 100 and 300 °C, so the layer may not form.", "The layer that we call full hides 25% of the face, not counting the face's own groups, and has an opening 8.6 Å wide. Molecules in another form might fill that."]}}}, "precursor_on_a_full_layer": {"Ru(0001)": {"cell": "1.57 nm², with 156 atoms in the slab and its layer, 2×2 k-points and a cutoff of 540 eV", "whole_molecule": {"shortest_distances_Å": {"its H to an inhibitor's O": 2.32}, "height_of_its_Ru_above_the_undisturbed_layer's_highest_heavy_atom_Å": -0.1, "bader_charge_of_the_bound_molecule_e": 0.0, "binding_energy_eV": {"r²SCAN+rVV10": -0.82, "rev-vdW-DF2": -0.71, "optB88-vdW": -0.94, "spread": "0.23 eV (28%)"}, "vibrations": "estimated", "desorption": {"log10_prefactor_per_second_at_250_C": 16.3, "log10_rate_constant_per_second": {"r²SCAN+rVV10": [7.8, 9.5, 10.5], "rev-vdW-DF2": [9.2, 10.6, 11.5], "optB88-vdW": [6.4, 8.3, 9.6], "spread": [2.8, 2.3, 1.9]}}}, "fastest_reaction_by_r²SCAN+rVV10_at_250_C": {"equation": "RuCp₂ → C₁₀H₉Ru* + H*, by C–H scission", "doubts": ["Some of these results are doubtful; see the notes after them."], "sort": "scission of one of its C–H bonds", "lengths_at_its_top_Å": {"C–H, parting": 1.58}, "barrier_eV": {"r²SCAN+rVV10": 1.47, "rev-vdW-DF2": 1.49, "optB88-vdW": 1.51, "spread": "0.04 eV (3%)"}, "top_eV": {"r²SCAN+rVV10": 0.65, "rev-vdW-DF2": 0.78, "optB88-vdW": 0.57, "spread": "0.21 eV (32%)"}, "vibrations": "estimated", "log10_prefactor_per_second_at_250_C": 11.9, "notes_on_the_results": {"doubts": ["By r²SCAN+rVV10 at 250 °C its H could return within a second, so its rate holds only if that H is carried off.", "The search moved inhibitors by up to 4.2 Å across the face, and the energies include that. No barrier to those moves was calculated, so the layer may block more than this shows."]}}, "log10_rate_of_the_fastest_reaction_per_site_per_second": {"r²SCAN+rVV10": [-7.0, -5.8, -4.9], "rev-vdW-DF2": [-8.6, -7.0, -6.0], "optB88-vdW": [-6.1, -5.0, -4.3], "spread": [2.5, 2.0, 1.7]}, "other_reactions": [{"equation": "[C₅H₆O₂]H* + RuCp₂ → [C₅H₆O₂]Ru(C₅H₅)* + CpH, where the inhibitor's group is in square brackets", "r²SCAN+rVV10": {"reaction_energy_with_the_by_product_in_the_gas_eV": 2.24}}]}, "SiOCH": "It wasn't calculated, since this layer isn't shown to stay at any of these temperatures, by any of the methods."}, "precursor_on_a_layer_with_one_molecule_missing": {"Ru(0001)": {"cell": "1.57 nm², with 142 atoms in the slab and its layer, 2×2 k-points and a cutoff of 540 eV", "whole_molecule": {"shortest_distances_Å": {"its H to the face's Ru": 2.36}, "height_of_its_Ru_above_the_undisturbed_layer's_highest_heavy_atom_Å": 2.1, "bader_charge_of_the_bound_molecule_e": 0.02, "binding_energy_eV": {"r²SCAN+rVV10": -0.87, "rev-vdW-DF2": -0.66, "optB88-vdW": -0.87, "spread": "0.21 eV (24%)"}, "vibrations": "estimated", "desorption": {"log10_prefactor_per_second_at_250_C": 16.3, "log10_rate_constant_per_second": {"r²SCAN+rVV10": [7.3, 9.0, 10.2], "rev-vdW-DF2": [9.7, 11.0, 11.8], "optB88-vdW": [7.2, 9.0, 10.1], "spread": [2.5, 2.0, 1.7]}}}, "fastest_reaction_by_r²SCAN+rVV10_at_250_C": {"equation": "RuCp₂ → C₁₀H₉Ru* + H*, by C–H scission", "doubts": ["Some of these results are doubtful; see the notes after them."], "sort": "scission of one of its C–H bonds", "lengths_at_its_top_Å": {"C–H, parting": 1.58}, "barrier_eV": {"r²SCAN+rVV10": 0.39, "rev-vdW-DF2": 0.46, "optB88-vdW": 0.56, "spread": "0.17 eV (44%)"}, "reaction_energy_eV": {"r²SCAN+rVV10": -0.84, "rev-vdW-DF2": -0.5, "optB88-vdW": -0.6, "spread": "0.34 eV (40%)"}, "vibrations": "estimated", "log10_prefactor_per_second_at_250_C": 11.9, "notes_on_the_results": {"doubts": ["By r²SCAN+rVV10 at 250 °C its H could return within a second, so its rate holds only if that H is carried off."]}}, "log10_rate_of_the_fastest_reaction_per_site_per_second": {"r²SCAN+rVV10": [4.2, 4.1, 3.9], "rev-vdW-DF2": [3.3, 2.6, 2.2], "optB88-vdW": [4.1, 3.5, 3.0], "spread": [0.9, 1.5, 1.7]}}, "SiOCH": "It wasn't calculated, since this layer isn't shown to stay at any of these temperatures, by any of the methods."}, "comparison": {"about": "These are calculated steps on ideal slabs, and no forecast of whether or where a film grows, even where the methods agree. A rule that we built on such steps called 22 of 50 published cases of selective deposition rightly (44%), where always saying “no selectivity” gets 25. What follows comes from the same states as the rates above. The precursor's uptake is how often an empty site gains it for at least a second. Where the bound molecule stays that long, every collision is assumed to count, less any that a calculated saddle before that state turns back. Otherwise it's the collisions times the chance of its likeliest reaction that leaves its central atom there. It has a range where a product can fall back or carry that atom off, or where the whole molecule, if it ignored its neighbours, would fill most sites but leaves within a second, as the further step that uses that state up takes a second or no time. Where r²SCAN+rVV10 has a by-product leave within that second, its calculated exit is the further step, and gives no range. By our own criterion the inhibitor stays where a lone molecule takes the layer's form within 100 s at 100 Pa, and then can't return to the gas within a second. A form that loses an H to a metal, or an acidic one to a bare metallic nitride's N or a metal's adsorbed O (whose hop to the metal is assumed), stays instead unless it's over 0.2 eV uphill in free energy, with that H adsorbed or gone as H₂ at 0.1 Pa, and always where we lack the H's energy. The layer is then taken to be complete, unless heat removes one of its molecules, or takes one over the top of a scission on a metal (other than a β hydrogen's), within a second, which may only thin it, and the precursor then has no rate. Nor has it where a form that wouldn't last crosses such a top, or loses one of two fragments other than H, sooner than it returns to the gas. Otherwise, where no form stays the surface is taken to be clean, though a few molecules may still break there, and where only another form does, whose layer wasn't calculated, the precursor has no rate. A layer is full by our own cut-off on what a further molecule gains, and a missing molecule's site is as it was before the inhibitor came. Further bonds, cross-links and reactions of a molecule's leftover ligands are left out, and only a few sorts of loss were searched. A form that has given off a by-product is assumed not to return, though on a hydroxylated oxide it might, by taking a neighbouring OH's proton.", "the_inhibitor's_fate": {"Ru(0001)": {"note": "These leave out its decomposition, which has no calculated rate.", "r²SCAN+rVV10": ["stays unless it decomposes", "stays unless it decomposes", "stays unless it decomposes"], "rev-vdW-DF2": ["stays unless it decomposes", "stays unless it decomposes", "stays but may not fill its layer"], "optB88-vdW": ["stays unless it decomposes", "stays unless it decomposes", "stays but may not fill its layer"]}, "SiOCH": {"r²SCAN+rVV10": ["reacts too slowly to stay", "reacts too slowly to stay", "reacts too slowly to stay"], "rev-vdW-DF2": ["reacts too slowly to stay", "reacts too slowly to stay", "reacts too slowly to stay"], "optB88-vdW": ["reacts too slowly to stay", "reacts too slowly to stay", "reacts too slowly to stay"], "HSE06-D3(BJ)": ["reacts too slowly to stay", "reacts too slowly to stay", "reacts too slowly to stay"], "ωB97M-V": ["reacts too slowly to stay", "reacts too slowly to stay", "reacts too slowly to stay"]}}, "log10_of_the_precursor's_uptake_on_Ru(0001)_over_that_on_SiOCH": {"without the inhibitor": {"r²SCAN+rVV10": [23.9, 19.2, 16.1], "rev-vdW-DF2": [22.7, 18.3, 15.5], "optB88-vdW": [19.1, 15.3, 12.9], "spread": [4.8, 3.9, 3.2]}}, "at_250_C": {"the inhibitor": "By r²SCAN+rVV10, on Ru(0001) the inhibitor stays unless it decomposes, and on SiOCH it reacts too slowly to stay. On Ru(0001) no rate is given for the layer's loss by heat or H₂. On SiOCH the inhibitor would react in about 10^4.7 s, so a longer dose or a slightly lower barrier would leave some of it. On SiOCH the inhibitor's own barrier is rough, as its top is no saddle. The film's own surface is like Ru(0001), so in this model further doses of the inhibitor would fare on the film as they do there.", "without the inhibitor": "By r²SCAN+rVV10, on Ru(0001) the precursor binds by 2.7 eV and stays, and is assumed to be taken up at every collision, which is an upper limit, as any barrier on its way in is left out. On Ru(0001) its bound state already has a bond far longer than in the gas, and so is partly reacted. On SiOCH the precursor is taken up by reacting (O–H* + RuCp₂ → O–Ru(C₅H₅)* + CpH), at under 10^-10 s⁻¹. On SiOCH that reaction may have an easier way than the one that is given, so the rate may be too low. Its calculated uptake is at least tenfold faster on Ru(0001) by all 3 methods."}}}